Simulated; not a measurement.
{"formula": "Ca6Si6O17(OH)2", "space_group": "P-1", "property": "electric field gradients and quadrupole couplings", "method": {"name": "r²SCAN", "program": "dft", "known_error": "In our tests on 74 crystals, 83 quadrupole couplings of various elements lay typically 10% from the measured ones, and within 25% four times in five, though small ones can be far off."}, "notes": ["The gradients are for atoms at rest. Vzz is the tensor's principal value of largest size. A coupling is the size of eQVzz/h, for the isotope's tabulated quadrupole moment Q (Stone, IAEA, INDC(NDS)-0833, 2021). A site's number counts its element's sites in the structure's order.", "Our tests had no ²H. Where water or a CH₃, NH₃ or NH₄ group turns, a measured coupling is an average, and can be far smaller.", "The remaining notes are on the crystal's structure and ground state.", "The gap in r²SCAN is typically 20 to 30% too narrow, by our tests."], "values": {"sites": {"Ca1": {"Vzz_1e21_V_per_m2": 3.32, "asymmetry": 0.66, "isotope": "43Ca", "quadrupole_coupling_size_MHz": 3.28, "highest_NQR_line_MHz": 0.67}, "Ca2": {"Vzz_1e21_V_per_m2": 3.75, "asymmetry": 0.76, "isotope": "43Ca", "quadrupole_coupling_size_MHz": 3.7, "highest_NQR_line_MHz": 0.743}, "Ca3": {"Vzz_1e21_V_per_m2": 4.44, "asymmetry": 0.48, "isotope": "43Ca", "quadrupole_coupling_size_MHz": 4.38, "highest_NQR_line_MHz": 0.915}, "Ca4": {"Vzz_1e21_V_per_m2": 4.51, "asymmetry": 0.43, "isotope": "43Ca", "quadrupole_coupling_size_MHz": 4.45, "highest_NQR_line_MHz": 0.935}, "H": {"Vzz_1e21_V_per_m2": 4.39, "asymmetry": 0.01, "isotope": "2H", "quadrupole_coupling_size_MHz": 0.303, "highest_NQR_line_MHz": 0.228}, "Si1": {"Vzz_1e21_V_per_m2": 2.56, "asymmetry": 0.76}, "Si2": {"Vzz_1e21_V_per_m2": 2.45, "asymmetry": 0.67}, "Si3": {"Vzz_1e21_V_per_m2": -2.21, "asymmetry": 0.18}, "O1": {"Vzz_1e21_V_per_m2": 9.42, "asymmetry": 0.05, "Vzz_axis": "towards a neighbouring Si", "isotope": "17O", "quadrupole_coupling_size_MHz": 5.83, "highest_NQR_line_MHz": 1.75}, "O2": {"Vzz_1e21_V_per_m2": 3.86, "asymmetry": 0.4, "Vzz_axis": "towards a neighbouring Si", "isotope": "17O", "quadrupole_coupling_size_MHz": 2.39, "highest_NQR_line_MHz": 0.695}, "O3": {"Vzz_1e21_V_per_m2": 3.78, "asymmetry": 0.38, "Vzz_axis": "towards a neighbouring Si", "isotope": "17O", "quadrupole_coupling_size_MHz": 2.34, "highest_NQR_line_MHz": 0.684}, "O4": {"Vzz_1e21_V_per_m2": 3.79, "asymmetry": 0.37, "Vzz_axis": "towards a neighbouring Si", "isotope": "17O", "quadrupole_coupling_size_MHz": 2.34, "highest_NQR_line_MHz": 0.685}, "O5": {"Vzz_1e21_V_per_m2": 3.86, "asymmetry": 0.38, "Vzz_axis": "towards a neighbouring Si", "isotope": "17O", "quadrupole_coupling_size_MHz": 2.39, "highest_NQR_line_MHz": 0.699}, "O6": {"Vzz_1e21_V_per_m2": 3.99, "asymmetry": 0.19, "Vzz_axis": "towards a neighbouring Si", "isotope": "17O", "quadrupole_coupling_size_MHz": 2.47, "highest_NQR_line_MHz": 0.736}, "O7": {"Vzz_1e21_V_per_m2": 12.9, "asymmetry": 0.04, "Vzz_axis": "towards a neighbouring H", "isotope": "17O", "quadrupole_coupling_size_MHz": 7.99, "highest_NQR_line_MHz": 2.39}, "O8": {"Vzz_1e21_V_per_m2": 7.72, "asymmetry": 0.22, "Vzz_axis": "along b", "isotope": "17O", "quadrupole_coupling_size_MHz": 4.78, "highest_NQR_line_MHz": 1.42}, "O9": {"Vzz_1e21_V_per_m2": 7.66, "asymmetry": 0.55, "Vzz_axis": "at 23° to its shortest bond (to Si)", "isotope": "17O", "quadrupole_coupling_size_MHz": 4.74, "highest_NQR_line_MHz": 1.35}, "O10": {"Vzz_1e21_V_per_m2": 7.64, "asymmetry": 0.56, "Vzz_axis": "at 23° to its shortest bond (to Si)", "isotope": "17O", "quadrupole_coupling_size_MHz": 4.73, "highest_NQR_line_MHz": 1.34}}}, "structure": {"cell": {"a": 7.036, "b": 7.362, "c": 8.705, "alpha": 102.19, "beta": 90.49, "gamma": 90.06}, "sites": [["Ca", "1a", 0, 0, 0], ["Ca", "1c", 0, 0.5, 0], ["Ca", "2i", 0.1539, 0.343, 0.3583], ["Ca", "2i", 0.1565, 0.8387, 0.3661], ["H", "2i", 0.3606, 0.5497, 0.1878], ["Si", "2i", 0.2678, 0.2174, 0.7111], ["Si", "2i", 0.2691, 0.6377, 0.712], ["Si", "2i", 0.4452, 0.0451, 0.1825], ["O", "1d", 0.5, 0, 0], ["O", "2i", 0.1165, 0.7132, 0.8466], ["O", "2i", 0.117, 0.2094, 0.8467], ["O", "2i", 0.1681, 0.1394, 0.5421], ["O", "2i", 0.1693, 0.6327, 0.5434], ["O", "2i", 0.2209, 0.0495, 0.2036], ["O", "2i", 0.2245, 0.5526, 0.2007], ["O", "2i", 0.3441, 0.43, 0.7212], ["O", "2i", 0.4702, 0.11, 0.7277], ["O", "2i", 0.4717, 0.7531, 0.7294]], "relaxed_in": "r²SCAN", "starting_structure": "a calculated one from the Materials Project"}, "ground_state": {"method": "r²SCAN", "program": "dft", "energy_above_hull_meV_per_atom": 4, "magnetic_order": "none"}, "notes_on_the_results": {"notes": ["By Löwdin's projections, O1's p orbital along the axis of Vzz holds 1.60 electrons, and the two across it 1.82 each on average; O7's p orbital along the axis of Vzz holds 1.49 electrons, and the two across it 1.82 each on average; O8's p orbital along the axis of Vzz holds 1.60 electrons, and the two across it 1.81 each on average. These counts move charge from anions to cations, so they compare only between sites with like neighbours, and to about 0.03 electron. In our tests such counts followed large changes of a gradient, but not always those of about 10%."]}, "run_times": {"this_property": ["r²SCAN single point with electric field gradients (33 atoms, 90 k-points): 20 s on 16 vCPUs (Intel Xeon).", "r²SCAN single point (33 atoms, 90 k-points): 29 s on 16 vCPUs (Intel Xeon).", "Together these used 13 vCPU-minutes."]}}